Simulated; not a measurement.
{"formula": "V4SnSiC2", "space_group": "P-6m2", "property": "orbital make-up of the electronic states", "method": {"name": "r²SCAN, with Löwdin's projections of the states", "program": "our DFT code", "known_error": "In our tests on 61 crystals, our DFT code and VASP agreed within 0.05 eV on a centre and 1 point on a share nine times in ten, but another choice of orbitals often changes a share by 10 to 60% of itself, and typically moves a centre by 0.1 eV, or by 0.3 for an early metal's d and 0.7 for a metal's p."}, "notes": ["Our DFT code projects the states on free atoms' orbitals, made orthogonal by Löwdin's method, and our own script averages over energy, so counts and shares are approximate.", "A shell's centre is the mean energy of the middle 80% of its filled states, over all its element's atoms, and its marks are the means around their 10% and 90% points. Its count includes its share of the bonds, so a formally empty shell has one too.", "Energies are from the Fermi level, and states are counted down to −17 eV. A shell may have gaps between its marks, so its centre is a mean and needn't be a level. Weight in a distant band can pull a mark far out, and the centre too.", "Densities of states are of both spins, and are converged to about 5%, except beside narrow peaks and in dips. Those at the Fermi level are averaged over about 0.1 eV, so beside a steep edge they take in its tail.", "The rest of the states lies in shells that aren't named, such as most elements' outer s, or in no orbital, as between the atoms. Most metals' empty p shells aren't projected on, so their neighbours' counts and shares take in part of that weight.", "These states are calculated without spin–orbit coupling, which would split Sn 5p.", "The remaining notes are on the crystal's structure and ground state.", "r²SCAN puts grey tin, the reference for Sn, about 0.1 eV per atom too far below white tin, the metal (against the real difference in Mehl et al., arXiv:2010.07168). So a metal's formation energy can be about 0.1 eV too high for each Sn atom, as our fit to measured intermetallics also finds, with a wide scatter. That changes its energy above the hull only where elemental Sn is a competing phase."], "caution": "The crystal's structure or ground state is in some doubt; see the notes after the results.", "structure": {"cell": {"a": 3.028, "c": 12.378}, "sites": [["V", "2g", 0, 0, 0.3528], ["V", "2h", "1/3", "2/3", 0.1816], ["Sn", "1a", 0, 0, 0], ["Si", "1d", "1/3", "2/3", 0.5], ["C", "2i", "2/3", "1/3", 0.2647]], "relaxed_in": "r²SCAN", "starting_structure": "a calculated one from the Open Quantum Materials Database"}, "values": {"filled_shells": {"V 3d": {"electrons_per_atom": 3.9, "centre_eV": -2.69, "lower_mark_eV": -6.5, "upper_mark_eV": -0.4}, "Sn 5s": {"electrons_per_atom": 1.4, "centre_eV": -8.21, "lower_mark_eV": -11.7, "upper_mark_eV": -3.5}, "Sn 5p": {"electrons_per_atom": 2.8, "centre_eV": null, "lower_mark_eV": null, "upper_mark_eV": -1.8}, "Si 3p": {"electrons_per_atom": 2.9, "centre_eV": -3.68, "lower_mark_eV": null, "upper_mark_eV": -1.4}, "C 2p": {"electrons_per_atom": 3.3, "centre_eV": -4.59, "lower_mark_eV": -6.0, "upper_mark_eV": -3.4}}, "states_at_the_fermi_level_per_eV_per_atom": 0.62, "mean_states_per_eV_per_atom_in_ranges_from_the_fermi_level": {"−1.5 to 0 eV": 0.48, "−0.3 to 0 eV": 0.57, "0 to 0.3 eV": 0.72, "0 to 1.5 eV": 0.93}, "shares_at_the_fermi_level_percent": {"V 3d": 84, "Si 3p": 5, "Sn 5p": 3, "C 2p": 3, "Sn 5s": 2, "the rest": 3}, "states_at_the_fermi_level_per_eV_per_atom_of_its_element": {"V 3d": 1.05, "Sn 5s": 0.081, "Sn 5p": 0.16, "Si 3p": 0.23, "C 2p": 0.076}}, "ground_state": {"method": "r²SCAN", "program": "our DFT code", "energy_above_hull_meV_per_atom": 117, "magnetic_order": "ferromagnetic", "kind_of_order_is_decided_in_this_method": false}, "notes_on_the_results": {"notes": ["Part of Sn 5p lies far down, among the s bands, which pull its lower mark down to −9.5 eV, and can pull its centre too, which comes out at −4.36 eV, so neither is given as a value.", "Part of Si 3p lies far down, among the s bands, which pull its lower mark down to −7.8 eV, so that isn't given as a value.", "Within 1.5 eV of the Fermi level the density of states, per eV and atom and averaged over about 0.1 eV, is highest (1.49) at +1.35 eV. Within 1.5 eV of the Fermi level it is lowest (0.32) at −1.25 eV.", "The remaining notes are on the crystal's structure and ground state.", "The magnetic order is undecided, since the lowest states are too close to rank with confidence. DFT often gives a metal weak moments that the real one lacks, so this one's may not be real."]}, "run_times": {"this_property": ["Our DFT code, r²SCAN single point with density of states (8 atoms, 507 k-points, 3,750-point k-mesh for the density of states, spin-polarised): 53 s on 16 vCPUs (Intel Xeon)."]}}